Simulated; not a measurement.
{"formula": "Sr3Ga2O6", "space_group": "I4/mmm", "property": "point defect", "of": {"defect": "Sr on Ga's site"}, "method": {"name": "r²SCAN supercell at one k-point, searched from several starting structures in PBEsol, corrected for its size, and set against HSE06's band edges", "program": "VASP 6.6.1, with our DFT code for the band edges and the permittivity, and pydefect 0.10.1 for the correction", "known_error": "This sort of defect wasn't checked systematically, but donors' levels deeper than 0.1 eV were 0.4 eV from measured ones on average, and anion vacancies' 0.6 eV, and localised holes were up to 0.8 eV too deep; formation energies were 0.5 eV off for Schottky and Frenkel pairs, nearly all in halides, and a like calculation of neutral oxygen vacancies was 0.8 eV off."}, "notes": ["Charges from +1 to −1 were calculated, in a supercell of 99 atoms whose images lie 11.6 Å apart. There, at one mean-value k-point, away from Γ, VASP relaxed ten defect structures with PBEsol, and then, with r²SCAN, the best at each charge that the defect held. A relaxation stops, often at its first step in the second functional, once it is predicted to gain under 4 meV more in the first or 8 meV in the second, and that gain is counted. One that runs out of steps may have up to 50 meV left. The size correction (after Kumagai and Oba) uses a static permittivity of 11.2 to 17.3 by axis.", "O₂ is taken as no richer than at 1000 K and 1 bar, and all else is at 0 K.", "The remaining notes are on the crystal's structure and ground state.", "The gap in r²SCAN is typically 20 to 30% too narrow, by our tests."], "caution": "Some of these results are doubtful; see the notes after them.", "values": {"host_band_gap_eV": 2.85, "stable_charges": [1, 0, -1], "transition_levels": [{"charges": "+1/0", "above_valence_band_eV": null, "below_conduction_band_eV": null}, {"charges": "0/-1", "above_valence_band_eV": 0.94, "below_conduction_band_eV": 1.91, "kind": "hole localised at the defect"}], "formation_energy_with_fermi_level_at_valence_band_top_eV": {"+1": 2.03, "0": 2.66, "-1": 3.6}, "formation_energy_with_fermi_level_in_mid_gap_eV": 2.17, "growth_for_these_energies": {"favours_the_defect": "most", "chemical_potentials_from_elements_at_0_K_eV": {"Sr": -4.85, "Ga": -4.08}, "in_equilibrium_with": ["the phases into which the crystal would decompose, in its place", "O₂ gas at 1000 K and 1 bar", "solid Sr₄Ga₂O₇ (structure by analogy)", "solid Sr₂Ga₂O₅ from the Materials Project"]}, "opposite_growth": {"chemical_potentials_from_elements_at_0_K_eV": {"Sr": -2.17, "Ga": -0.06}, "in_equilibrium_with": ["the phases into which the crystal would decompose, in its place", "solid Sr₄Ga₂O₇ (structure by analogy)", "solid Sr₂Ga₂O₅ from the Materials Project", "solid SrGa₄ from the Materials Project"], "adds_to_formation_energy_eV": 1.34}, "unpaired_electrons": {"+1": 0, "0": 1, "-1": 0}, "capture_of_a_carrier": {"charge_before": 0, "captures": "electron", "zero_phonon_line_eV": 1.91, "relaxation_energy_eV": 1.21, "mean_phonon_energy_meV": 51, "huang_rhys_factor": 23.8, "classical_barrier_to_nonradiative_capture_eV": 0.1, "emission_peak_if_radiative_eV": 0.69, "emission_width_at_300_K_eV": 0.67}}, "structure": {"cell": {"a": 3.851, "c": 20.169}, "sites": [["Sr", "2a", 0, 0, 0], ["Sr", "4e", 0, 0, 0.1816], ["Ga", "4e", 0, 0, 0.3962], ["O", "4e", 0, 0, 0.3037], ["O", "8g", 0, 0.5, 0.0845]], "relaxed_in": "r²SCAN", "starting_structure": "a calculated one from the Open Quantum Materials Database"}, "ground_state": {"method": "r²SCAN", "program": "our DFT code", "energy_above_hull_meV_per_atom": 16, "magnetic_order": "none"}, "notes_on_the_results": {"notes": ["Aligned by the mean electrostatic potential, HSE06's valence-band top lies 0.83 eV below r²SCAN's, and its conduction-band bottom 0.26 eV above r²SCAN's, whose gap is 1.75 eV with the supercell's settings. Unless it is said below, a deep level stays put while those edges move, so its depth changes by that edge's shift.", "The level (+1/0) isn't settled, since if the localised hole comes out too deep, it comes out too near the valence band. The crossing (+1/−1) doesn't depend on that, and lies 0.79 eV above the valence-band top. At the level (0/−1) the hole is localised on a pair of O that were 2.66 Å apart. Its energy is taken from the orbital that it empties, in the distorted cell with that orbital filled, since r²SCAN would spread it out, and moves with the valence-band top from r²SCAN to HSE06.", "At a charge of −1, it has 5 O at 2.27 Å, where Ga had 5 O at 1.87 to 1.96 Å, and lies 0.3 Å off the site. At a charge of +1, it has 5 O at 2.26 to 2.41 Å, where Ga had 5 O at 1.87 to 1.96 Å, and lies 0.5 Å off the site, and one O atom has moved 2.4 Å off its site, and two O have formed a bond of 1.50 Å. At a charge of 0 the defect has the localised hole. It is shared by two O, which close from 2.66 to 2.45 Å and hold 51% and 22% of its orbital. Farther out, one O at 2.63 Å moves most, by 0.24 Å.", "These energies put the crystal 16 meV per atom above its competing phases of other formulas, which is within the functional's error, so it is taken as level with them, which narrows the chemical potentials' range or fixes them.", "At a charge of 0 the defect can capture an electron from the conduction-band bottom, which frees 1.91 eV. The atoms then move, by 3.0 amu^½ Å in mass-weighted distance, and give 1.21 eV to phonons, so the emission peaks at 0.69 eV. Of that relaxation, 0.35 eV is the correction for the cell's size, mostly for the ions' polarisation beyond it. The motion and its forces are only those within the cell. By the forces that set off that motion, the phonons' mean energy is 51 meV, and so the Huang–Rhys factor is 24. That makes the band 0.59 eV wide at half its height in the cold, and 0.67 eV at 300 K. The two states' parabolas cross 0.10 eV up, which is the classical barrier to capture without light. Any error in HSE06's gap passes into these energies. Stiff modes rule the phonons' mean energy, so the Huang–Rhys factor is a lower bound. In our tests in GaN, this method's emission peaks were 0.15 to 0.9 eV too low.", "By this method a hole also traps itself in the perfect crystal, by perhaps 0.24 eV, so no more than the rest of its depth binds it to the defect.", "These numbers aren't settled, and are only for information. Counted from the valence-band top, the runs put the level (+1/0) at 0.63 eV.", "The charge 0 is stable by only 0.16 eV, which is within this method's error, so it may not be stable at all. This Sr has no valence electron left to give once the defect's charge is −1, so at +1 the further holes are on the host's atoms. Only the nearest neighbours are listed, so longer bonds may be left out. HSE06 often makes so wide a gap too narrow, by a few tenths of an eV or, in the widest, by over 2 eV, so levels may lie further from one edge or both than is given, and one just inside the true gap may be missed. The edges' error also passes into the formation energies of charged states, and of those with a shallow or localised carrier."]}, "run_times": {"this_property": ["Our DFT code, r²SCAN single point (11 atoms, 72 k-points): 7 s on 4 vCPUs (AMD EPYC).", "Our DFT code, HSE06 single point with band energies (11 atoms, 72 k-points, bands at 1 k-point): 27 s on 16 vCPUs (AMD EPYC).", "Our DFT code, r²SCAN single point with band energies (11 atoms, 144 k-points, bands at 4 k-points): 6 s on 4 vCPUs (AMD EPYC).", "Our DFT code, r²SCAN DFPT Γ-point phonons, permittivity and Born charges with their ground state (11 atoms, 100 k-points, further k-points of its own for the field's response): 22 s on 16 vCPUs (AMD EPYC).", "pydefect, finite-size charge corrections, 14 runs: 2 to 3 s each on 4 vCPUs (Intel Xeon), summing to 30 s.", "Its runs, timed or not, include those on the perfect crystal, and any on an element, but not those behind its hull of competing phases."]}}